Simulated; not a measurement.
{"material": "amorphous SiO₂/largely crystalline HfO₂ with an oxide layer of 75% Ga and 25% Mo", "family": "dipole layers between amorphous silica and largely crystalline hafnia", "design": {"dopant": "Mo", "codopant": "Ga", "share": 75}, "added_cations_1e14_per_cm2": {"Ga": 5.44, "Mo": 1.81}, "method": "Learned potentials made this structure. NEP89 quenched the two films, and PET-MAD relaxed them, and then, with every mass set to 25 u, melted the middle of the stack at 5000 K, held it at 3200 K for 4.5 ps, cooled it to 1400 K in 9 ps and then to 100 K, and relaxed it. r²SCAN at 500 eV (PAW, Γ point, dipole correction) then relaxed it for up to 12 steps, towards 0.12 eV/Å. Atoms tagged 0 stayed where the potentials put them, and those tagged 2 moved as one body. The undoped stacks' and crystalline oxides' values were calculated beforehand in the DFT code, with the same PAW files. A threshold shift is the vacuum step of a blank, which is the same stack with a layer of HfO₂, less this stack's.", "check_against_measurements": "This method missed its check: for six elements, differences between mean shifts were 0.32 V off, where 0.25 was allowed and predicting no change gives 0.44. That supports a large change's direction, and not its size. The other quantities are unchecked. No measured shift was compared for Ga. No measured shift was compared for Mo.", "limits": "There is no silicon channel, gate metal or fixed charge, and the layer was put at the interface by hand. The potentials have no explicit long-range electrostatics. PET-MAD's energies favour large dipoles more than r²SCAN's do, so it probably exaggerates differences between layers. The slab's free faces can set its gap. The melt's height is fixed by an assumed volume for each oxide, which the added thickness mostly repeats.", "note": "This is one small glass. Its step scatters from glass to glass by 0.6 to 1.2 V, depending on the layer, so only the mean of many is a prediction. A state's shares are as the DFT code divides it among the atoms, and another division would give other shares.", "zero_of_the_shifts": "The blank only adds HfO₂ to HfO₂, which should shift nothing, yet its vacuum step lies 0.26 ± 0.05 V from that of the stack with no layer, for an unknown cause. So the zero of these shifts is unsure by about that much, and those from the blank were mostly more negative than the measured ones.", "threshold_shift_of_all_cells_V": {"mean": 0.204, "standard_error": 0.068, "cells": 126, "mean_from_the_stack_with_no_layer": 0.467}, "r2SCAN": {"vacuum_step_hafnia_less_silica_eV": -0.572, "slab_gap_eV": 1.946, "highest_filled_state_shares": {"O": 0.95, "Si": 0.0, "Hf": 0.05, "Ga": 0.0, "Mo": 0.0}, "lowest_empty_state_shares": {"O": 0.38, "Si": 0.01, "Hf": 0.01, "Ga": 0.02, "Mo": 0.58}, "threshold_shift_V": -0.378, "largest_force_left_eV_per_angstrom": 0.109, "dopants": {"Ga": {"effective_coordination_number": 4.02, "oxygen_bond_angstrom": 1.87, "share_of_its_oxygens_on_Si": 0.37, "share_of_its_oxygens_on_Hf": 0.53}, "Mo": {"effective_coordination_number": 4.51, "oxygen_bond_angstrom": 1.838, "share_of_its_oxygens_on_Si": 0.2, "share_of_its_oxygens_on_Hf": 0.5}}, "Si_O_Si_bridges": 42, "oxygens_on_one_Si": 12, "O_O_bonds": 0}, "structure_from_the_learned_potentials": {"cell_angstrom": [10.5, 10.5, 29.0], "elements": "O O O O Si O O Si O O O Si O O Si O O Si O O O O O O O O O O Si O Si O Si O O Si O Si O O O O Si O Si O O Si O O Si Si Si O O Si O O O O O Si Si O Si Si O Si Si Si O O O O O O O O O O Hf Hf Hf Hf Hf O Hf O O Hf Hf O O O O O O O O Hf O O O Hf Hf O Hf O O Hf Hf O Hf O O Hf O O O O O O Hf O O Hf Hf Hf O O Hf Hf Hf O Hf O O O O O O O O O O Ga O O Mo O Ga Ga O O O O Ga O O Ga Mo O O Ga O O O", "tags": "01000010101100001000110010110110011101110110101010101000111111100011011021212121222121112212122222112212122111122221211112211211211122221111122111111111111111111111111", "positions_angstrom": [[1.927, 1.31, 7.687], [6.214, 5.242, 13.004], [3.949, 4.829, 5.916], [0.362, 1.265, 5.566], [1.901, 1.433, 6.054], [4.692, 8.739, 5.432], [8.072, 5.482, 18.015], [2.369, 4.428, 6.046], [9.314, 9.673, 14.032], [0.579, 6.617, 7.489], [1.214, 9.374, 12.172], [5.232, 5.044, 11.749], [9.398, 4.539, 7.267], [5.057, 4.369, 8.116], [8.849, 8.543, 6.111], [2.846, 0.21, 5.539], [6.977, 8.813, 12.759], [0.757, 1.27, 8.803], [10.086, 7.746, 5.39], [2.122, 8.178, 5.91], [8.378, 0.554, 12.158], [7.842, 8.264, 18.079], [7.41, 8.107, 5.478], [7.438, 3.297, 8.492], [5.583, 2.508, 10.028], [5.612, 6.641, 6.725], [4.983, 8.186, 9.861], [2.464, 8.127, 10.35], [5.364, 5.053, 6.685], [1.611, 0.172, 14.768], [3.086, 2.8, 12.019], [6.166, 9.104, 7.55], [8.04, 3.655, 7.015], [1.902, 3.728, 11.417], [0.346, 5.106, 9.606], [8.86, 8.187, 9.367], [9.86, 1.13, 7.999], [9.25, 0.73, 13.511], [3.538, 1.479, 11.16], [0.401, 2.519, 9.774], [2.357, 2.89, 5.492], [7.878, 9.29, 10.18], [6.975, 5.052, 14.428], [6.804, 4.389, 6.204], [1.34, 1.638, 14.204], [1.598, 4.3, 7.501], [4.027, 8.609, 12.463], [5.981, 8.136, 6.242], [5.94, 0.296, 11.516], [1.528, 5.65, 5.291], [4.985, 1.121, 10.504], [9.491, 1.085, 6.411], [6.088, 3.787, 9.244], [8.904, 10.156, 5.96], [3.611, 9.394, 7.738], [0.962, 7.053, 5.972], [2.646, 2.237, 13.461], [10.349, 8.394, 9.999], [8.425, 6.708, 9.911], [1.196, 0.032, 9.754], [6.212, 4.876, 10.45], [7.322, 9.946, 11.586], [3.905, 7.797, 11.036], [8.875, 8.168, 7.685], [4.966, 9.235, 8.628], [0.256, 5.11, 8.005], [4.204, 6.254, 11.429], [0.48, 3.857, 10.663], [3.306, 9.262, 6.138], [1.176, 9.136, 10.578], [4.965, 0.232, 9.198], [8.444, 2.309, 6.191], [2.568, 6.652, 23.647], [2.578, 0.287, 19.99], [2.564, 1.403, 23.65], [0.841, 5.76, 18.216], [6.066, 9.092, 23.706], [9.482, 2.662, 19.504], [4.313, 1.442, 21.696], [9.504, 7.665, 15.657], [9.566, 5.281, 22.176], [4.316, 2.696, 23.28], [0.817, 7.944, 23.277], [9.843, 4.302, 18.328], [7.815, 7.945, 23.277], [2.941, 8.098, 19.439], [1.097, 7.118, 19.62], [9.526, 0.173, 20.067], [7.815, 1.445, 21.695], [0.816, 2.694, 23.278], [0.795, 1.416, 19.482], [2.566, 9.093, 23.709], [10.47, 4.948, 16.172], [0.818, 4.166, 21.889], [0.812, 1.444, 21.694], [2.566, 3.844, 23.707], [9.565, 6.649, 23.648], [7.813, 6.694, 21.693], [2.576, 5.639, 20.116], [0.793, 6.82, 16.365], [6.064, 6.651, 23.648], [9.566, 3.84, 23.701], [5.467, 6.749, 17.4], [2.568, 0.031, 22.181], [9.567, 9.478, 18.378], [6.066, 1.402, 23.65], [6.066, 5.281, 22.177], [4.718, 7.104, 14.719], [9.496, 5.442, 20.054], [7.969, 6.826, 19.582], [4.356, 9.723, 19.484], [7.816, 9.418, 21.89], [6.066, 0.031, 22.18], [9.566, 9.089, 23.701], [6.066, 3.843, 23.704], [7.736, 1.463, 19.584], [4.314, 6.692, 21.691], [9.66, 8.001, 19.85], [5.545, 8.099, 19.677], [1.25, 3.103, 18.36], [6.112, 5.471, 19.821], [4.316, 4.166, 21.89], [4.316, 7.943, 23.278], [8.092, 0.432, 17.818], [6.856, 8.93, 15.336], [7.816, 2.696, 23.278], [2.352, 9.138, 13.794], [6.31, 4.495, 17.851], [4.316, 9.416, 21.891], [0.568, 8.217, 17.77], [2.483, 3.346, 16.823], [4.296, 6.504, 19.475], [9.568, 0.031, 22.178], [0.82, 9.417, 21.891], [2.566, 5.28, 22.177], [7.815, 4.167, 21.889], [6.072, 0.241, 20.056], [4.162, 4.648, 17.731], [6.596, 2.815, 18.73], [8.644, 3.141, 16.9], [4.948, 9.746, 17.502], [9.566, 1.399, 23.65], [0.815, 6.692, 21.693], [6.077, 1.575, 15.816], [0.924, 2.716, 15.366], [6.303, 8.474, 17.126], [1.609, 7.615, 14.692], [2.9, 6.912, 16.843], [8.462, 8.024, 14.305], [3.376, 1.713, 16.707], [4.657, 0.536, 16.111], [7.751, 1.545, 16.38], [0.125, 1.502, 13.11], [9.135, 7.11, 12.867], [3.162, 4.717, 15.348], [9.8, 4.338, 11.689], [9.597, 3.511, 15.321], [8.302, 4.211, 14.225], [7.356, 6.614, 14.702], [5.458, 8.781, 13.923], [4.188, 6.027, 16.03], [6.002, 4.707, 15.715], [0.43, 0.368, 17.934], [9.081, 5.96, 11.395], [4.368, 3.749, 12.149], [4.195, 9.889, 14.686], [8.801, 1.586, 14.814]]}, "structure_after_r2SCAN": {"cell_angstrom": [10.5, 10.5, 29.0], "elements": "O O O O Si O O Si O O O Si O O Si O O Si O O O O O O O O O O Si O Si O Si O O Si O Si O O O O Si O Si O O Si O O Si Si Si O O Si O O O O O Si Si O Si Si O Si Si Si O O O O O O O O O O Hf Hf Hf Hf Hf O Hf O O Hf Hf O O O O O O O O Hf O O O Hf Hf O Hf O O Hf Hf O Hf O O Hf O O O O O O Hf O O Hf Hf Hf O O Hf Hf Hf O Hf O O O O O O O O O O Ga O O Mo O Ga Ga O O O O Ga O O Ga Mo O O Ga O O O", "tags": "01000010101100001000110010110110011101110110101010101000111111100011011021212121222121112212122222112212122111122221211112211211211122221111122111111111111111111111111", "positions_angstrom": [[1.927, 1.31, 7.687], [6.192, 5.508, 12.866], [3.949, 4.829, 5.916], [0.362, 1.265, 5.566], [1.901, 1.433, 6.054], [4.692, 8.739, 5.432], [8.089, 5.538, 17.72], [2.369, 4.428, 6.046], [9.322, 9.733, 13.819], [0.579, 6.617, 7.489], [1.211, 9.388, 12.074], [5.212, 5.098, 11.671], [9.398, 4.539, 7.267], [5.057, 4.369, 8.116], [8.849, 8.543, 6.111], [2.846, 0.21, 5.539], [7.017, 8.82, 12.6], [0.757, 1.27, 8.803], [10.086, 7.746, 5.39], [2.122, 8.178, 5.91], [8.466, 0.58, 11.909], [7.884, 8.327, 17.792], [7.41, 8.107, 5.478], [7.438, 3.297, 8.492], [5.569, 2.508, 9.987], [5.612, 6.641, 6.725], [4.974, 8.121, 9.786], [2.42, 8.093, 10.237], [5.364, 5.053, 6.685], [1.602, 0.197, 14.654], [3.142, 2.836, 12.008], [6.166, 9.104, 7.55], [8.04, 3.655, 7.015], [1.965, 3.761, 11.386], [0.369, 5.11, 9.601], [8.834, 8.161, 9.344], [9.86, 1.13, 7.999], [9.332, 0.769, 13.266], [3.548, 1.504, 11.147], [0.444, 2.523, 9.771], [2.357, 2.89, 5.492], [7.834, 9.292, 10.054], [6.975, 5.129, 14.244], [6.804, 4.389, 6.204], [1.356, 1.671, 14.099], [1.598, 4.3, 7.501], [4.026, 8.607, 12.3], [5.981, 8.136, 6.242], [5.975, 0.341, 11.505], [1.528, 5.65, 5.291], [4.989, 1.132, 10.502], [9.491, 1.085, 6.411], [6.09, 3.786, 9.229], [8.904, 10.156, 5.96], [3.611, 9.394, 7.738], [0.962, 7.053, 5.972], [2.716, 2.272, 13.447], [10.313, 8.373, 9.978], [8.413, 6.682, 9.895], [1.184, 0.008, 9.699], [6.221, 4.886, 10.408], [7.352, 9.977, 11.462], [3.853, 7.756, 10.918], [8.875, 8.168, 7.685], [4.966, 9.235, 8.628], [0.256, 5.11, 8.005], [4.092, 6.199, 11.283], [0.528, 3.862, 10.659], [3.306, 9.262, 6.138], [1.154, 9.111, 10.5], [4.959, 0.21, 9.222], [8.444, 2.309, 6.191], [2.619, 6.724, 23.304], [2.614, 0.367, 19.649], [2.615, 1.474, 23.307], [0.918, 5.762, 17.852], [6.117, 9.164, 23.362], [9.5, 2.715, 19.144], [4.364, 1.514, 21.352], [9.558, 7.89, 15.552], [9.618, 5.352, 21.832], [4.367, 2.767, 22.936], [0.868, 8.016, 22.934], [9.858, 4.353, 17.994], [7.866, 8.017, 22.934], [2.988, 8.169, 19.17], [1.149, 7.142, 19.278], [9.576, 0.22, 19.714], [7.866, 1.516, 21.352], [0.867, 2.766, 22.935], [0.826, 1.467, 19.143], [2.618, 9.164, 23.366], [10.338, 5.088, 15.81], [0.869, 4.238, 21.546], [0.863, 1.515, 21.35], [2.618, 3.915, 23.364], [9.616, 6.721, 23.304], [7.864, 6.766, 21.349], [2.629, 5.688, 19.768], [0.81, 6.859, 16.067], [6.115, 6.723, 23.304], [9.617, 3.912, 23.357], [5.494, 6.788, 17.134], [2.62, 0.102, 21.837], [9.642, 9.514, 18.028], [6.117, 1.474, 23.307], [6.117, 5.353, 21.833], [4.751, 7.176, 14.503], [9.579, 5.512, 19.704], [8.024, 6.896, 19.265], [4.378, 9.81, 19.185], [7.867, 9.489, 21.546], [6.117, 0.103, 21.836], [9.618, 9.161, 23.358], [6.118, 3.914, 23.361], [7.779, 1.491, 19.24], [4.365, 6.764, 21.347], [9.716, 8.056, 19.517], [5.607, 8.18, 19.319], [1.28, 3.164, 18.076], [6.15, 5.524, 19.515], [4.367, 4.237, 21.547], [4.367, 8.015, 22.934], [8.136, 0.467, 17.472], [6.872, 8.953, 15.122], [7.868, 2.767, 22.935], [2.387, 9.194, 13.65], [6.352, 4.535, 17.578], [4.367, 9.487, 21.548], [0.688, 8.255, 17.503], [2.573, 3.435, 16.613], [4.346, 6.586, 19.173], [9.619, 0.102, 21.834], [0.871, 9.489, 21.548], [2.618, 5.352, 21.834], [7.867, 4.239, 21.545], [6.118, 0.301, 19.719], [4.186, 4.693, 17.444], [6.608, 2.832, 18.407], [8.601, 3.231, 16.581], [4.967, 9.82, 17.206], [9.617, 1.47, 23.307], [0.866, 6.763, 21.35], [6.13, 1.588, 15.432], [0.9, 2.797, 15.184], [6.302, 8.53, 16.932], [1.665, 7.611, 14.429], [2.945, 7.029, 16.621], [8.471, 8.098, 14.198], [3.441, 1.795, 16.462], [4.695, 0.62, 15.836], [7.774, 1.607, 16.069], [0.234, 1.515, 12.899], [9.165, 7.14, 12.789], [3.09, 4.831, 15.114], [9.855, 4.335, 11.685], [9.568, 3.593, 14.998], [8.219, 4.209, 13.895], [7.503, 6.604, 14.683], [5.471, 8.817, 13.714], [4.176, 6.098, 15.798], [5.964, 4.728, 15.465], [0.474, 0.428, 17.586], [9.091, 5.942, 11.383], [4.443, 3.768, 12.146], [4.228, 9.966, 14.438], [8.862, 1.667, 14.526]]}, "run_times": ["melt and quench of 2 cells with the learned potential PET-MAD, 64 runs (167 atoms): 2,276 to 6,122 s each on 4 vCPUs (AMD EPYC, Intel Xeon).", "r²SCAN relaxation, 128 runs (167 atoms): 87 to 890 s each on 16 vCPUs (AMD EPYC, Intel Xeon).", "HSE06 single point, 4 runs (167 atoms): 673 to 1,024 s each on 16 vCPUs (AMD EPYC, Intel Xeon)."]}